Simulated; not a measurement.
{"material": "amorphous Mg₀.₆B₀.₄O₁.₂ on 4H-SiC", "family": "amorphous insulators on GaN and silicon carbide", "design": {"channel": "4H-SiC", "host": "Mg", "guest": "B", "share": 0.4, "nitrogen": 0}, "what": "one periodic stack of amorphous Mg₀.₆B₀.₄O₁.₂ and 4H-SiC(0001), with two interfaces", "formula": "Mg33B22C120H24O78Si120", "method": "Quenched from the melt with the learned potential PET-MAD, and partly relaxed in r²SCAN with the channel's inner planes held. The barriers use this stack's line-up, HSE06 edges for the channel, and dielectric-dependent PBE0 edges for the vibrating glass. The channel is two mirrored halves, whose backs are capped with hydrogen and face each other across a gap.", "check_against_measurements": {"summary": "Barriers for holes were compared with 18 photoemission values from three groups, mostly of simple oxides on GaN. A change of insulator within one group's values was 0.63 eV off, against 1.03 eV for predicting no change, but among the metal oxides alone it was hardly better than predicting no change. Barriers for electrons failed the same check (1.6 eV off, no better than no change), and oxynitrides, the interface's own dipole and the other properties are unchecked.", "properties": {"barrier for holes": {"bar": "missed, with an error in a change of 0.63 eV, where 0.5 was allowed and predicting no change gives 1.03", "least_change_taken_as_resolved": "0.65 eV"}}, "failed": {"barrier for electrons": "an error in a change of 1.63 eV, against a bar of 0.50 and 1.60 for predicting no change"}}, "known_limit": "Against 12 measured cases on GaN and SiC, ten of this method's conduction edges were within about 0.8 eV, as often high as low. MgO's was about 3 eV too low, and that of an oxide of Al and Ti 1.5 eV too high. So a change in the barrier for electrons between insulators was no better than predicting none.", "caveats": ["By our own rule, a cell is partly crystallised if its cations' strongest Bragg peak is over half a perfect crystal's. Glassy ones have 0.15 to 0.4 of it, and some lie between.", "The hybrid's gaps of these glasses can miss those of real films by about 2 eV either way. Silica's is 9.9 eV against a measured 8.9 (Afanas'ev and Stesmans, 2000), and MgO's barriers on GaN are 2.3 eV for holes and 0.1 for electrons, against a measured 1.2 and 2.8 (Supardan and colleagues, 2019)."], "why_null": "On GaN, this method put the conduction edge about 3 eV too low for MgO, and 1.5 eV too high for an oxide of Al and Ti, so it gives no barrier for electrons for insulators like those.", "quench_ps": 13.8, "partly_crystallised": false, "strongest_bragg_peak_of_the_cations": 0.194, "barriers_ev": {"electrons": null, "holes": 3.173}, "r2scan_gap_at_one_k_point_ev": 2.297, "largest_force_left_ev_angstrom": 0.136, "structure_from_learned_potential": {"lattice_angstrom": [[9.228, 5.328, 0.0], [-9.228, 5.328, 0.0], [0.0, 0.0, 46.539]], "sites_fractional": [["Si", 0.9974, 0.5019, 0.5897], ["Si", 0.1727, 0.8377, 0.5873], ["Si", 0.9987, 0.9989, 0.5878], ["Si", 0.1695, 0.3362, 0.59], ["Si", 0.3291, 0.6665, 0.5891], ["Si", 0.335, 0.1639, 0.587], ["Si", 0.4992, 0.5032, 0.5896], ["Si", 0.6684, 0.8368, 0.5895], ["Si", 0.4995, 0.0031, 0.5875], ["Si", 0.663, 0.3328, 0.5902], ["Si", 0.8392, 0.6662, 0.5896], ["Si", 0.836, 0.1698, 0.5901], ["C", 0.1641, 0.6663, 0.5753], ["C", 0.3357, 0.0018, 0.5731], ["C", 0.1683, 0.1677, 0.5759], ["C", 0.3336, 0.5021, 0.5753], ["C", 0.4996, 0.8344, 0.576], ["C", 0.4993, 0.3354, 0.5758], ["C", 0.6705, 0.6686, 0.577], ["C", 0.8331, 0.0025, 0.5752], ["C", 0.6686, 0.1695, 0.5761], ["C", 0.8304, 0.4977, 0.5759], ["C", 0.0018, 0.8331, 0.5749], ["C", 0.0022, 0.3369, 0.5766], ["Si", 0.1659, 0.666, 0.5348], ["Si", 0.3336, 0.0002, 0.5336], ["Si", 0.167, 0.1671, 0.5349], ["Si", 0.3332, 0.5002, 0.535], ["Si", 0.4999, 0.8334, 0.535], ["Si", 0.5001, 0.334, 0.5349], ["Si", 0.6676, 0.6671, 0.5354], ["Si", 0.8329, 0.0004, 0.5348], ["Si", 0.6674, 0.1675, 0.5351], ["Si", 0.8325, 0.4993, 0.535], ["Si", 0.9999, 0.8329, 0.5346], ["Si", 0.0006, 0.3342, 0.5354], ["C", 0.1667, 0.5, 0.5213], ["C", 0.3333, 0.8333, 0.5213], ["C", 0.1667, 1.0, 0.5213], ["C", 0.3333, 0.3333, 0.5213], ["C", 0.5, 0.6667, 0.5213], ["C", 0.5, 0.1667, 0.5213], ["C", 0.6667, 0.5, 0.5213], ["C", 0.8333, 0.8333, 0.5213], ["C", 0.6667, 1.0, 0.5213], ["C", 0.8333, 0.3333, 0.5213], ["C", 0.0, 0.6667, 0.5213], ["C", 0.0, 0.1667, 0.5213], ["Si", 0.1667, 0.5, 0.4806], ["Si", 0.3333, 0.8333, 0.4806], ["Si", 0.1667, 1.0, 0.4806], ["Si", 0.3333, 0.3333, 0.4806], ["Si", 0.5, 0.6667, 0.4806], ["Si", 0.5, 0.1667, 0.4806], ["Si", 0.6667, 0.5, 0.4806], ["Si", 0.8333, 0.8333, 0.4806], ["Si", 0.6667, 1.0, 0.4806], ["Si", 0.8333, 0.3333, 0.4806], ["Si", 0.0, 0.6667, 0.4806], ["Si", 0.0, 0.1667, 0.4806], ["C", 0.1667, 0.6667, 0.4671], ["C", 0.3333, 0.0, 0.4671], ["C", 0.1667, 0.1667, 0.4671], ["C", 0.3333, 0.5, 0.4671], ["C", 0.5, 0.8333, 0.4671], ["C", 0.5, 0.3333, 0.4671], ["C", 0.6667, 0.6667, 0.4671], ["C", 0.8333, 0.0, 0.4671], ["C", 0.6667, 0.1667, 0.4671], ["C", 0.8333, 0.5, 0.4671], ["C", 0.0, 0.8333, 0.4671], ["C", 0.0, 0.3333, 0.4671], ["Si", 0.1667, 0.6667, 0.4265], ["Si", 0.3333, 0.0, 0.4265], ["Si", 0.1667, 0.1667, 0.4265], ["Si", 0.3333, 0.5, 0.4265], ["Si", 0.5, 0.8333, 0.4265], ["Si", 0.5, 0.3333, 0.4265], ["Si", 0.6667, 0.6667, 0.4265], ["Si", 0.8333, 0.0, 0.4265], ["Si", 0.6667, 0.1667, 0.4265], ["Si", 0.8333, 0.5, 0.4265], ["Si", 0.0, 0.8333, 0.4265], ["Si", 0.0, 0.3333, 0.4265], ["C", 1.0, 0.5, 0.4131], ["C", 0.1667, 0.8333, 0.4131], ["C", 0.0, 0.0, 0.4131], ["C", 0.1667, 0.3333, 0.4131], ["C", 0.3333, 0.6667, 0.4131], ["C", 0.3333, 0.1667, 0.4131], ["C", 0.5, 0.5, 0.4131], ["C", 0.6667, 0.8333, 0.4131], ["C", 0.5, 1.0, 0.4131], ["C", 0.6667, 0.3333, 0.4131], ["C", 0.8333, 0.6667, 0.4131], ["C", 0.8333, 0.1667, 0.4131], ["Si", 1.0, 0.5, 0.3724], ["Si", 0.1667, 0.8333, 0.3724], ["Si", 0.0, 0.0, 0.3724], ["Si", 0.1667, 0.3333, 0.3724], ["Si", 0.3333, 0.6667, 0.3724], ["Si", 0.3333, 0.1667, 0.3724], ["Si", 0.5, 0.5, 0.3724], ["Si", 0.6667, 0.8333, 0.3724], ["Si", 0.5, 1.0, 0.3724], ["Si", 0.6667, 0.3333, 0.3724], ["Si", 0.8333, 0.6667, 0.3724], ["Si", 0.8333, 0.1667, 0.3724], ["C", 0.1667, 0.6667, 0.3589], ["C", 0.3333, 0.0, 0.3589], ["C", 0.1667, 0.1667, 0.3589], ["C", 0.3333, 0.5, 0.3589], ["C", 0.5, 0.8333, 0.3589], ["C", 0.5, 0.3333, 0.3589], ["C", 0.6667, 0.6667, 0.3589], ["C", 0.8333, 0.0, 0.3589], ["C", 0.6667, 0.1667, 0.3589], ["C", 0.8333, 0.5, 0.3589], ["C", 0.0, 0.8333, 0.3589], ["C", 0.0, 0.3333, 0.3589], ["H", 0.1667, 0.6667, 0.3359], ["H", 0.3333, 0.0, 0.3359], ["H", 0.1667, 0.1667, 0.3359], ["H", 0.3333, 0.5, 0.3359], ["H", 0.5, 0.8333, 0.3359], ["H", 0.5, 0.3333, 0.3359], ["H", 0.6667, 0.6667, 0.3359], ["H", 0.8333, 0.0, 0.3359], ["H", 0.6667, 0.1667, 0.3359], ["H", 0.8333, 0.5, 0.3359], ["H", 0.0, 0.8333, 0.3359], ["H", 0.0, 0.3333, 0.3359], ["Si", 0.998, 0.5012, 0.9994], ["Si", 0.1656, 0.8317, 0.9991], ["Si", 0.003, 0.0001, 0.999], ["Si", 0.1684, 0.3339, 0.9994], ["Si", 0.3292, 0.6627, 0.0015], ["Si", 0.3381, 0.1638, 0.0003], ["Si", 0.499, 0.4994, 0.9996], ["Si", 0.6668, 0.8334, 0.0002], ["Si", 0.4977, 0.0003, 0.0008], ["Si", 0.6654, 0.3354, 0.9985], ["Si", 0.8364, 0.6697, 0.9993], ["Si", 0.8324, 0.1653, 0.9997], ["C", 0.1638, 0.666, 0.0137], ["C", 0.3314, 0.9973, 0.0141], ["C", 0.1701, 0.1664, 0.0122], ["C", 0.3329, 0.4981, 0.0142], ["C", 0.499, 0.8336, 0.0134], ["C", 0.4996, 0.3326, 0.0133], ["C", 0.6671, 0.6664, 0.0131], ["C", 0.8357, 0.0, 0.0131], ["C", 0.666, 0.1677, 0.0128], ["C", 0.8319, 0.5002, 0.0131], ["C", 0.0018, 0.8353, 0.0133], ["C", 0.0003, 0.334, 0.0129], ["Si", 0.1657, 0.6665, 0.0541], ["Si", 0.3326, 0.9993, 0.0544], ["Si", 0.1673, 0.1665, 0.0537], ["Si", 0.3331, 0.4993, 0.0543], ["Si", 0.5, 0.8336, 0.0541], ["Si", 0.5, 0.3333, 0.0539], ["Si", 0.6669, 0.6665, 0.0538], ["Si", 0.834, 0.9999, 0.0539], ["Si", 0.6668, 0.1673, 0.0537], ["Si", 0.8329, 0.4999, 0.0537], ["Si", 0.0002, 0.8337, 0.0539], ["Si", 0.0002, 0.3338, 0.0537], ["C", 0.1667, 0.5, 0.0675], ["C", 0.3333, 0.8333, 0.0675], ["C", 0.1667, 1.0, 0.0675], ["C", 0.3333, 0.3333, 0.0675], ["C", 0.5, 0.6667, 0.0675], ["C", 0.5, 0.1667, 0.0675], ["C", 0.6667, 0.5, 0.0675], ["C", 0.8333, 0.8333, 0.0675], ["C", 0.6667, 1.0, 0.0675], ["C", 0.8333, 0.3333, 0.0675], ["C", 0.0, 0.6667, 0.0675], ["C", 0.0, 0.1667, 0.0675], ["Si", 0.1667, 0.5, 0.1082], ["Si", 0.3333, 0.8333, 0.1082], ["Si", 0.1667, 1.0, 0.1082], ["Si", 0.3333, 0.3333, 0.1082], ["Si", 0.5, 0.6667, 0.1082], ["Si", 0.5, 0.1667, 0.1082], ["Si", 0.6667, 0.5, 0.1082], ["Si", 0.8333, 0.8333, 0.1082], ["Si", 0.6667, 1.0, 0.1082], ["Si", 0.8333, 0.3333, 0.1082], ["Si", 0.0, 0.6667, 0.1082], ["Si", 0.0, 0.1667, 0.1082], ["C", 0.1667, 0.6667, 0.1218], ["C", 0.3333, 0.0, 0.1218], ["C", 0.1667, 0.1667, 0.1218], ["C", 0.3333, 0.5, 0.1218], ["C", 0.5, 0.8333, 0.1218], ["C", 0.5, 0.3333, 0.1218], ["C", 0.6667, 0.6667, 0.1218], ["C", 0.8333, 0.0, 0.1218], ["C", 0.6667, 0.1667, 0.1218], ["C", 0.8333, 0.5, 0.1218], ["C", 0.0, 0.8333, 0.1218], ["C", 0.0, 0.3333, 0.1218], ["Si", 0.1667, 0.6667, 0.1623], ["Si", 0.3333, 0.0, 0.1623], ["Si", 0.1667, 0.1667, 0.1623], ["Si", 0.3333, 0.5, 0.1623], ["Si", 0.5, 0.8333, 0.1623], ["Si", 0.5, 0.3333, 0.1623], ["Si", 0.6667, 0.6667, 0.1623], ["Si", 0.8333, 0.0, 0.1623], ["Si", 0.6667, 0.1667, 0.1623], ["Si", 0.8333, 0.5, 0.1623], ["Si", 0.0, 0.8333, 0.1623], ["Si", 0.0, 0.3333, 0.1623], ["C", 1.0, 0.5, 0.1757], ["C", 0.1667, 0.8333, 0.1757], ["C", 0.0, 0.0, 0.1757], ["C", 0.1667, 0.3333, 0.1757], ["C", 0.3333, 0.6667, 0.1757], ["C", 0.3333, 0.1667, 0.1757], ["C", 0.5, 0.5, 0.1757], ["C", 0.6667, 0.8333, 0.1757], ["C", 0.5, 1.0, 0.1757], ["C", 0.6667, 0.3333, 0.1757], ["C", 0.8333, 0.6667, 0.1757], ["C", 0.8333, 0.1667, 0.1757], ["Si", 1.0, 0.5, 0.2164], ["Si", 0.1667, 0.8333, 0.2164], ["Si", 0.0, 0.0, 0.2164], ["Si", 0.1667, 0.3333, 0.2164], ["Si", 0.3333, 0.6667, 0.2164], ["Si", 0.3333, 0.1667, 0.2164], ["Si", 0.5, 0.5, 0.2164], ["Si", 0.6667, 0.8333, 0.2164], ["Si", 0.5, 1.0, 0.2164], ["Si", 0.6667, 0.3333, 0.2164], ["Si", 0.8333, 0.6667, 0.2164], ["Si", 0.8333, 0.1667, 0.2164], ["C", 0.1667, 0.6667, 0.23], ["C", 0.3333, 0.0, 0.23], ["C", 0.1667, 0.1667, 0.23], ["C", 0.3333, 0.5, 0.23], ["C", 0.5, 0.8333, 0.23], ["C", 0.5, 0.3333, 0.23], ["C", 0.6667, 0.6667, 0.23], ["C", 0.8333, 0.0, 0.23], ["C", 0.6667, 0.1667, 0.23], ["C", 0.8333, 0.5, 0.23], ["C", 0.0, 0.8333, 0.23], ["C", 0.0, 0.3333, 0.23], ["H", 0.1667, 0.6667, 0.253], ["H", 0.3333, 0.0, 0.253], ["H", 0.1667, 0.1667, 0.253], ["H", 0.3333, 0.5, 0.253], ["H", 0.5, 0.8333, 0.253], ["H", 0.5, 0.3333, 0.253], ["H", 0.6667, 0.6667, 0.253], ["H", 0.8333, 0.0, 0.253], ["H", 0.6667, 0.1667, 0.253], ["H", 0.8333, 0.5, 0.253], ["H", 0.0, 0.8333, 0.253], ["H", 0.0, 0.3333, 0.253], ["Mg", 0.0228, 0.7769, 0.7006], ["Mg", 0.6586, 0.5598, 0.6879], ["B", 0.7673, 0.8686, 0.8288], ["O", 0.2299, 0.2181, 0.6776], ["O", 0.3113, 0.0911, 0.73], ["O", 0.9912, 0.8269, 0.7407], ["O", 0.8058, 0.4787, 0.663], ["O", 0.1116, 0.6026, 0.8435], ["O", 0.4489, 0.8085, 0.6729], ["O", 0.4822, 0.0109, 0.9652], ["O", 0.8356, 0.1605, 0.9648], ["O", 0.4886, 0.5062, 0.6247], ["O", 0.6957, 0.2476, 0.6725], ["B", 0.098, 0.7, 0.8252], ["B", 0.2059, 0.7379, 0.7389], ["B", 0.4618, 0.3263, 0.8413], ["Mg", 0.3272, 0.0436, 0.8206], ["O", 0.383, 0.1882, 0.8522], ["O", 0.6444, 0.326, 0.6252], ["O", 0.2038, 0.0747, 0.7943], ["Mg", 0.6467, 0.9854, 0.7418], ["O", 0.5658, 0.6749, 0.6824], ["Mg", 0.2568, 0.7622, 0.6527], ["Mg", 0.8213, 0.5033, 0.9443], ["Mg", 0.3339, 0.759, 0.8518], ["O", 0.856, 0.6783, 0.9646], ["O", 0.6973, 0.538, 0.9167], ["O", 0.4412, 0.7375, 0.8171], ["B", 0.8514, 0.7064, 0.7404], ["O", 0.7539, 0.3323, 0.8009], ["O", 0.8705, 0.9558, 0.8465], ["O", 0.9575, 0.3908, 0.6853], ["O", 0.1446, 0.9232, 0.906], ["O", 0.3481, 0.1519, 0.6233], ["B", 0.8308, 0.3702, 0.6764], ["Mg", 0.5535, 0.0265, 0.6835], ["Mg", 0.0387, 0.8613, 0.6428], ["Mg", 0.8371, 0.9996, 0.6436], ["O", 0.3366, 0.6017, 0.8792], ["O", 0.5624, 0.3566, 0.8189], ["O", 0.3196, 0.9019, 0.8782], ["Mg", 0.3047, 0.3927, 0.8804], ["O", 0.6941, 0.9277, 0.812], ["O", 0.6637, 0.8355, 0.9653], ["O", 0.0087, 0.0014, 0.9628], ["O", 0.8462, 0.171, 0.625], ["Mg", 0.9383, 0.4485, 0.8187], ["O", 0.4394, 0.7829, 0.9184], ["O", 0.3896, 0.045, 0.6655], ["O", 0.1665, 0.8307, 0.9639], ["O", 0.2909, 0.8801, 0.7506], ["B", 0.5558, 0.7965, 0.6883], ["Mg", 0.7743, 0.6171, 0.8014], ["O", 0.195, 0.8579, 0.6218], ["O", 0.1774, 0.6293, 0.7577], ["O", 0.8188, 0.6411, 0.7129], ["O", 0.9772, 0.1244, 0.672], ["O", 0.7617, 0.6535, 0.7627], ["O", 0.941, 0.3443, 0.9072], ["O", 0.1184, 0.3423, 0.8616], ["O", 0.3577, 0.1545, 0.9637], ["O", 0.5401, 0.3586, 0.6703], ["Mg", 0.3229, 0.1092, 0.8918], ["O", 0.8694, 0.6631, 0.6252], ["O", 0.797, 0.8029, 0.9134], ["O", 0.1441, 0.227, 0.8207], ["O", 0.4933, 0.5016, 0.9648], ["O", 0.984, 0.5065, 0.6255], ["Mg", 0.3759, 0.1808, 0.6924], ["Mg", 0.0046, 0.8356, 0.94], ["Mg", 0.1017, 0.5038, 0.8816], ["Mg", 0.0137, 0.3017, 0.6512], ["O", 0.5612, 0.8157, 0.8733], ["O", 0.5264, 0.8605, 0.7735], ["B", 0.4675, 0.7121, 0.8949], ["Mg", 0.5289, 0.981, 0.9017], ["Mg", 0.7816, 0.9304, 0.8829], ["O", 0.9663, 0.6486, 0.8129], ["O", 0.323, 0.6523, 0.967], ["O", 0.461, 0.1089, 0.9216], ["O", 0.3231, 0.6674, 0.6239], ["O", 0.9906, 0.499, 0.9638], ["O", 0.1594, 0.7059, 0.7116], ["O", 0.0389, 0.6913, 0.6617], ["O", 0.6672, 0.8397, 0.6248], ["O", 0.7073, 0.7204, 0.8261], ["O", 0.1325, 0.6911, 0.9043], ["B", 0.3998, 0.0649, 0.6367], ["O", 0.0511, 0.1367, 0.7717], ["O", 0.6562, 0.3439, 0.9635], ["B", 0.0662, 0.2784, 0.8357], ["Mg", 0.3183, 0.7681, 0.785], ["O", 0.5342, 0.1166, 0.8091], ["B", 0.6499, 0.3447, 0.655], ["B", 0.9682, 0.1978, 0.7584], ["O", 0.3209, 0.2758, 0.9111], ["B", 0.613, 0.264, 0.8094], ["O", 0.9873, 0.9846, 0.6223], ["B", 0.376, 0.0111, 0.7347], ["B", 0.1932, 0.8344, 0.8955], ["Mg", 0.3442, 0.3251, 0.6441], ["B", 0.6866, 0.6587, 0.9123], ["O", 0.4835, 0.0179, 0.6226], ["Mg", 0.7635, 0.1419, 0.8021], ["O", 0.8204, 0.1192, 0.7627], ["O", 0.2292, 0.8237, 0.8184], ["Mg", 0.8262, 0.9896, 0.9446], ["O", 0.9476, 0.2743, 0.8232], ["Mg", 0.1588, 0.1812, 0.938], ["Mg", 0.5186, 0.6421, 0.8452], ["O", 0.9737, 0.142, 0.9164], ["Mg", 0.4925, 0.6793, 0.6429], ["Mg", 0.9973, 0.3345, 0.9479], ["Mg", 0.1328, 0.0084, 0.755], ["B", 0.0893, 0.1, 0.6771], ["B", 0.4357, 0.0917, 0.9502], ["O", 0.4504, 0.4393, 0.851], ["Mg", 0.2506, 0.7355, 0.9406], ["B", 0.5569, 0.8387, 0.8004], ["O", 0.5079, 0.046, 0.7245], ["O", 0.0386, 0.316, 0.743], ["Mg", 0.068, 0.4831, 0.7238], ["O", 0.6534, 0.9181, 0.7026], ["O", 0.7471, 0.0875, 0.8992], ["O", 0.0671, 0.9602, 0.6797], ["O", 0.1614, 0.3261, 0.9643], ["Mg", 0.5065, 0.3726, 0.936], ["B", 0.8868, 0.1956, 0.9056], ["Mg", 0.4932, 0.673, 0.9475], ["B", 0.9339, 0.5893, 0.6429], ["O", 0.5406, 0.6283, 0.9075], ["O", 0.1765, 0.3354, 0.6251], ["B", 0.1313, 0.1494, 0.7967]]}, "structure_after_r2scan": {"lattice_angstrom": [[9.228, 5.328, 0.0], [-9.228, 5.328, 0.0], [0.0, 0.0, 46.539]], "sites_fractional": [["Si", 0.9959, 0.4993, 0.5901], ["Si", 0.174, 0.839, 0.5866], ["Si", 0.997, 0.9968, 0.5884], ["Si", 0.1676, 0.3333, 0.5901], ["Si", 0.3288, 0.6642, 0.589], ["Si", 0.3319, 0.161, 0.5871], ["Si", 0.4971, 0.4987, 0.5897], ["Si", 0.6656, 0.8329, 0.5894], ["Si", 0.4984, 0.9993, 0.5875], ["Si", 0.6592, 0.3283, 0.5896], ["Si", 0.8392, 0.6643, 0.5902], ["Si", 0.8335, 0.1661, 0.5899], ["C", 0.1631, 0.6656, 0.5758], ["C", 0.3357, 0.0008, 0.5727], ["C", 0.1656, 0.1651, 0.5759], ["C", 0.3323, 0.4996, 0.5754], ["C", 0.4983, 0.8315, 0.5756], ["C", 0.4968, 0.332, 0.5756], ["C", 0.6695, 0.6654, 0.5774], ["C", 0.8316, 0.9993, 0.5753], ["C", 0.6668, 0.1664, 0.5761], ["C", 0.8288, 0.4952, 0.5763], ["C", 0.0018, 0.8319, 0.5754], ["C", 0.0005, 0.3348, 0.5768], ["Si", 0.1657, 0.666, 0.5348], ["Si", 0.3338, 0.0002, 0.5334], ["Si", 0.1665, 0.1667, 0.535], ["Si", 0.333, 0.4997, 0.535], ["Si", 0.4998, 0.8329, 0.5349], ["Si", 0.4994, 0.3333, 0.5348], ["Si", 0.6675, 0.6663, 0.5356], ["Si", 0.8327, 0.9999, 0.5349], ["Si", 0.667, 0.1668, 0.535], ["Si", 0.8322, 0.4989, 0.5352], ["Si", 1.0, 0.8328, 0.5347], ["Si", 0.0003, 0.3339, 0.5355], ["C", 0.1667, 0.5, 0.5213], ["C", 0.3333, 0.8333, 0.5213], ["C", 0.1667, 1.0, 0.5213], ["C", 0.3333, 0.3333, 0.5213], ["C", 0.5, 0.6667, 0.5213], ["C", 0.5, 0.1667, 0.5213], ["C", 0.6667, 0.5, 0.5213], ["C", 0.8333, 0.8333, 0.5213], ["C", 0.6667, 1.0, 0.5213], ["C", 0.8333, 0.3333, 0.5213], ["C", 0.0, 0.6667, 0.5213], ["C", 0.0, 0.1667, 0.5213], ["Si", 0.1667, 0.5, 0.4806], ["Si", 0.3333, 0.8333, 0.4806], ["Si", 0.1667, 1.0, 0.4806], ["Si", 0.3333, 0.3333, 0.4806], ["Si", 0.5, 0.6667, 0.4806], ["Si", 0.5, 0.1667, 0.4806], ["Si", 0.6667, 0.5, 0.4806], ["Si", 0.8333, 0.8333, 0.4806], ["Si", 0.6667, 1.0, 0.4806], ["Si", 0.8333, 0.3333, 0.4806], ["Si", 0.0, 0.6667, 0.4806], ["Si", 0.0, 0.1667, 0.4806], ["C", 0.1667, 0.6667, 0.4671], ["C", 0.3333, 0.0, 0.4671], ["C", 0.1667, 0.1667, 0.4671], ["C", 0.3333, 0.5, 0.4671], ["C", 0.5, 0.8333, 0.4671], ["C", 0.5, 0.3333, 0.4671], ["C", 0.6667, 0.6667, 0.4671], ["C", 0.8333, 0.0, 0.4671], ["C", 0.6667, 0.1667, 0.4671], ["C", 0.8333, 0.5, 0.4671], ["C", 0.0, 0.8333, 0.4671], ["C", 0.0, 0.3333, 0.4671], ["Si", 0.1667, 0.6667, 0.4265], ["Si", 0.3333, 0.0, 0.4265], ["Si", 0.1667, 0.1667, 0.4265], ["Si", 0.3333, 0.5, 0.4265], ["Si", 0.5, 0.8333, 0.4265], ["Si", 0.5, 0.3333, 0.4265], ["Si", 0.6667, 0.6667, 0.4265], ["Si", 0.8333, 0.0, 0.4265], ["Si", 0.6667, 0.1667, 0.4265], ["Si", 0.8333, 0.5, 0.4265], ["Si", 0.0, 0.8333, 0.4265], ["Si", 0.0, 0.3333, 0.4265], ["C", 1.0, 0.5, 0.4131], ["C", 0.1667, 0.8333, 0.4131], ["C", 0.0, 0.0, 0.4131], ["C", 0.1667, 0.3333, 0.4131], ["C", 0.3333, 0.6667, 0.4131], ["C", 0.3333, 0.1667, 0.4131], ["C", 0.5, 0.5, 0.4131], ["C", 0.6667, 0.8333, 0.4131], ["C", 0.5, 1.0, 0.4131], ["C", 0.6667, 0.3333, 0.4131], ["C", 0.8333, 0.6667, 0.4131], ["C", 0.8333, 0.1667, 0.4131], ["Si", 1.0, 0.5, 0.3724], ["Si", 0.1667, 0.8333, 0.3724], ["Si", 0.0, 0.0, 0.3724], ["Si", 0.1667, 0.3333, 0.3724], ["Si", 0.3333, 0.6667, 0.3724], ["Si", 0.3333, 0.1667, 0.3724], ["Si", 0.5, 0.5, 0.3724], ["Si", 0.6667, 0.8333, 0.3724], ["Si", 0.5, 1.0, 0.3724], ["Si", 0.6667, 0.3333, 0.3724], ["Si", 0.8333, 0.6667, 0.3724], ["Si", 0.8333, 0.1667, 0.3724], ["C", 0.1667, 0.6667, 0.3589], ["C", 0.3333, 0.0, 0.3589], ["C", 0.1667, 0.1667, 0.3589], ["C", 0.3333, 0.5, 0.3589], ["C", 0.5, 0.8333, 0.3589], ["C", 0.5, 0.3333, 0.3589], ["C", 0.6667, 0.6667, 0.3589], ["C", 0.8333, 0.0, 0.3589], ["C", 0.6667, 0.1667, 0.3589], ["C", 0.8333, 0.5, 0.3589], ["C", 0.0, 0.8333, 0.3589], ["C", 0.0, 0.3333, 0.3589], ["H", 0.1667, 0.6667, 0.3359], ["H", 0.3333, 0.0, 0.3359], ["H", 0.1667, 0.1667, 0.3359], ["H", 0.3333, 0.5, 0.3359], ["H", 0.5, 0.8333, 0.3359], ["H", 0.5, 0.3333, 0.3359], ["H", 0.6667, 0.6667, 0.3359], ["H", 0.8333, 0.0, 0.3359], ["H", 0.6667, 0.1667, 0.3359], ["H", 0.8333, 0.5, 0.3359], ["H", 0.0, 0.8333, 0.3359], ["H", 0.0, 0.3333, 0.3359], ["Si", 0.9982, 0.502, 0.9997], ["Si", 0.1664, 0.8322, 0.9993], ["Si", 0.0042, 0.0007, 0.9993], ["Si", 0.1691, 0.334, 0.9992], ["Si", 0.3293, 0.6629, 0.0013], ["Si", 0.3383, 0.1652, 0.0005], ["Si", 0.4995, 0.5003, 0.9997], ["Si", 0.6673, 0.8342, 0.0004], ["Si", 0.4981, 0.0013, 0.0007], ["Si", 0.6657, 0.3362, 0.9989], ["Si", 0.837, 0.6711, 0.9996], ["Si", 0.8331, 0.166, 0.9995], ["C", 0.1647, 0.6664, 0.0137], ["C", 0.332, 0.9984, 0.014], ["C", 0.1706, 0.1672, 0.0123], ["C", 0.3332, 0.4987, 0.014], ["C", 0.499, 0.8342, 0.0131], ["C", 0.4999, 0.3336, 0.0134], ["C", 0.6676, 0.6672, 0.0132], ["C", 0.8363, 0.0008, 0.013], ["C", 0.6668, 0.1682, 0.0126], ["C", 0.8323, 0.5011, 0.0132], ["C", 0.0027, 0.836, 0.0135], ["C", 0.0009, 0.3345, 0.0127], ["Si", 0.1658, 0.6665, 0.054], ["Si", 0.3326, 0.9994, 0.0543], ["Si", 0.1675, 0.1667, 0.0537], ["Si", 0.333, 0.4993, 0.0541], ["Si", 0.4998, 0.8336, 0.0539], ["Si", 0.5, 0.3335, 0.0539], ["Si", 0.6669, 0.6665, 0.0538], ["Si", 0.8341, 0.9999, 0.0538], ["Si", 0.6669, 0.1673, 0.0536], ["Si", 0.8329, 0.5, 0.0537], ["Si", 0.0005, 0.8339, 0.0539], ["Si", 0.0003, 0.3338, 0.0536], ["C", 0.1667, 0.5, 0.0675], ["C", 0.3333, 0.8333, 0.0675], ["C", 0.1667, 1.0, 0.0675], ["C", 0.3333, 0.3333, 0.0675], ["C", 0.5, 0.6667, 0.0675], ["C", 0.5, 0.1667, 0.0675], ["C", 0.6667, 0.5, 0.0675], ["C", 0.8333, 0.8333, 0.0675], ["C", 0.6667, 1.0, 0.0675], ["C", 0.8333, 0.3333, 0.0675], ["C", 0.0, 0.6667, 0.0675], ["C", 0.0, 0.1667, 0.0675], ["Si", 0.1667, 0.5, 0.1082], ["Si", 0.3333, 0.8333, 0.1082], ["Si", 0.1667, 1.0, 0.1082], ["Si", 0.3333, 0.3333, 0.1082], ["Si", 0.5, 0.6667, 0.1082], ["Si", 0.5, 0.1667, 0.1082], ["Si", 0.6667, 0.5, 0.1082], ["Si", 0.8333, 0.8333, 0.1082], ["Si", 0.6667, 1.0, 0.1082], ["Si", 0.8333, 0.3333, 0.1082], ["Si", 0.0, 0.6667, 0.1082], ["Si", 0.0, 0.1667, 0.1082], ["C", 0.1667, 0.6667, 0.1218], ["C", 0.3333, 0.0, 0.1218], ["C", 0.1667, 0.1667, 0.1218], ["C", 0.3333, 0.5, 0.1218], ["C", 0.5, 0.8333, 0.1218], ["C", 0.5, 0.3333, 0.1218], ["C", 0.6667, 0.6667, 0.1218], ["C", 0.8333, 0.0, 0.1218], ["C", 0.6667, 0.1667, 0.1218], ["C", 0.8333, 0.5, 0.1218], ["C", 0.0, 0.8333, 0.1218], ["C", 0.0, 0.3333, 0.1218], ["Si", 0.1667, 0.6667, 0.1623], ["Si", 0.3333, 0.0, 0.1623], ["Si", 0.1667, 0.1667, 0.1623], ["Si", 0.3333, 0.5, 0.1623], ["Si", 0.5, 0.8333, 0.1623], ["Si", 0.5, 0.3333, 0.1623], ["Si", 0.6667, 0.6667, 0.1623], ["Si", 0.8333, 0.0, 0.1623], ["Si", 0.6667, 0.1667, 0.1623], ["Si", 0.8333, 0.5, 0.1623], ["Si", 0.0, 0.8333, 0.1623], ["Si", 0.0, 0.3333, 0.1623], ["C", 1.0, 0.5, 0.1757], ["C", 0.1667, 0.8333, 0.1757], ["C", 0.0, 0.0, 0.1757], ["C", 0.1667, 0.3333, 0.1757], ["C", 0.3333, 0.6667, 0.1757], ["C", 0.3333, 0.1667, 0.1757], ["C", 0.5, 0.5, 0.1757], ["C", 0.6667, 0.8333, 0.1757], ["C", 0.5, 1.0, 0.1757], ["C", 0.6667, 0.3333, 0.1757], ["C", 0.8333, 0.6667, 0.1757], ["C", 0.8333, 0.1667, 0.1757], ["Si", 1.0, 0.5, 0.2164], ["Si", 0.1667, 0.8333, 0.2164], ["Si", 0.0, 0.0, 0.2164], ["Si", 0.1667, 0.3333, 0.2164], ["Si", 0.3333, 0.6667, 0.2164], ["Si", 0.3333, 0.1667, 0.2164], ["Si", 0.5, 0.5, 0.2164], ["Si", 0.6667, 0.8333, 0.2164], ["Si", 0.5, 1.0, 0.2164], ["Si", 0.6667, 0.3333, 0.2164], ["Si", 0.8333, 0.6667, 0.2164], ["Si", 0.8333, 0.1667, 0.2164], ["C", 0.1667, 0.6667, 0.23], ["C", 0.3333, 0.0, 0.23], ["C", 0.1667, 0.1667, 0.23], ["C", 0.3333, 0.5, 0.23], ["C", 0.5, 0.8333, 0.23], ["C", 0.5, 0.3333, 0.23], ["C", 0.6667, 0.6667, 0.23], ["C", 0.8333, 0.0, 0.23], ["C", 0.6667, 0.1667, 0.23], ["C", 0.8333, 0.5, 0.23], ["C", 0.0, 0.8333, 0.23], ["C", 0.0, 0.3333, 0.23], ["H", 0.1667, 0.6667, 0.253], ["H", 0.3333, 0.0, 0.253], ["H", 0.1667, 0.1667, 0.253], ["H", 0.3333, 0.5, 0.253], ["H", 0.5, 0.8333, 0.253], ["H", 0.5, 0.3333, 0.253], ["H", 0.6667, 0.6667, 0.253], ["H", 0.8333, 0.0, 0.253], ["H", 0.6667, 0.1667, 0.253], ["H", 0.8333, 0.5, 0.253], ["H", 0.0, 0.8333, 0.253], ["H", 0.0, 0.3333, 0.253], ["Mg", 0.0101, 0.7568, 0.7032], ["Mg", 0.658, 0.541, 0.6855], ["B", 0.7843, 0.8885, 0.8289], ["O", 0.2145, 0.2047, 0.6779], ["O", 0.2765, 0.0381, 0.7285], ["O", 0.973, 0.8055, 0.7427], ["O", 0.8108, 0.4824, 0.6634], ["O", 0.1362, 0.6264, 0.8414], ["O", 0.4379, 0.7834, 0.6743], ["O", 0.4824, 0.014, 0.965], ["O", 0.8396, 0.1623, 0.9645], ["O", 0.4833, 0.495, 0.6248], ["O", 0.6775, 0.2363, 0.6701], ["B", 0.1189, 0.7286, 0.8256], ["B", 0.1659, 0.695, 0.7481], ["B", 0.4915, 0.3505, 0.842], ["Mg", 0.3577, 0.0714, 0.8188], ["O", 0.4125, 0.2097, 0.8513], ["O", 0.635, 0.3176, 0.6246], ["O", 0.2225, 0.088, 0.7922], ["Mg", 0.646, 0.9804, 0.7407], ["O", 0.573, 0.666, 0.6813], ["Mg", 0.2601, 0.7572, 0.6527], ["Mg", 0.8216, 0.5064, 0.9453], ["Mg", 0.3483, 0.7761, 0.8533], ["O", 0.8574, 0.6813, 0.9649], ["O", 0.7016, 0.5415, 0.9167], ["O", 0.4601, 0.7553, 0.8186], ["B", 0.8343, 0.6809, 0.7423], ["O", 0.7864, 0.3719, 0.7975], ["O", 0.8875, 0.9766, 0.8465], ["O", 0.9342, 0.3631, 0.6828], ["O", 0.1545, 0.9363, 0.9067], ["O", 0.3351, 0.1387, 0.6231], ["B", 0.8149, 0.3605, 0.6733], ["Mg", 0.5343, 0.0033, 0.6819], ["Mg", 0.0376, 0.858, 0.6442], ["Mg", 0.8276, 0.9895, 0.6435], ["O", 0.35, 0.6154, 0.8791], ["O", 0.6022, 0.3919, 0.8208], ["O", 0.3332, 0.9196, 0.8793], ["Mg", 0.314, 0.4042, 0.8793], ["O", 0.7108, 0.9485, 0.812], ["O", 0.6662, 0.837, 0.9654], ["O", 0.0119, 0.0028, 0.963], ["O", 0.8399, 0.1624, 0.6248], ["Mg", 0.9959, 0.4923, 0.8042], ["O", 0.4498, 0.7942, 0.9188], ["O", 0.3529, 0.9978, 0.6641], ["O", 0.1676, 0.8309, 0.9641], ["O", 0.2785, 0.843, 0.7519], ["B", 0.5557, 0.7826, 0.688], ["Mg", 0.7809, 0.6154, 0.8049], ["O", 0.2088, 0.8745, 0.6223], ["O", 0.145, 0.6129, 0.772], ["O", 0.8026, 0.6201, 0.7142], ["O", 0.9621, 0.1109, 0.6728], ["O", 0.7494, 0.6235, 0.765], ["O", 0.9647, 0.3518, 0.9065], ["O", 0.1333, 0.3598, 0.8581], ["O", 0.3587, 0.1585, 0.9636], ["O", 0.514, 0.3278, 0.669], ["Mg", 0.3361, 0.1211, 0.891], ["O", 0.8772, 0.6657, 0.6259], ["O", 0.8062, 0.8072, 0.9134], ["O", 0.1667, 0.2451, 0.8179], ["O", 0.4944, 0.503, 0.9648], ["O", 0.985, 0.5038, 0.6261], ["Mg", 0.3347, 0.131, 0.6911], ["Mg", 0.0091, 0.8382, 0.9404], ["Mg", 0.1094, 0.516, 0.879], ["Mg", 0.0057, 0.2872, 0.6501], ["O", 0.5786, 0.8292, 0.8745], ["O", 0.5356, 0.8684, 0.7742], ["B", 0.4805, 0.7241, 0.8955], ["Mg", 0.5434, 0.996, 0.9032], ["Mg", 0.8041, 0.9485, 0.8839], ["O", 0.9889, 0.6848, 0.8135], ["O", 0.3233, 0.6529, 0.9666], ["O", 0.4719, 0.1242, 0.922], ["O", 0.3222, 0.6635, 0.6238], ["O", 0.9889, 0.4994, 0.964], ["O", 0.1064, 0.6464, 0.7219], ["O", 0.0478, 0.6908, 0.6628], ["O", 0.6602, 0.8323, 0.6246], ["O", 0.7233, 0.7404, 0.8261], ["O", 0.1432, 0.7044, 0.9034], ["B", 0.3514, 0.0137, 0.6335], ["O", 0.0436, 0.1233, 0.7725], ["O", 0.6568, 0.3449, 0.9637], ["B", 0.0877, 0.3014, 0.8316], ["Mg", 0.3304, 0.7727, 0.7884], ["O", 0.571, 0.1539, 0.8079], ["B", 0.6087, 0.3021, 0.6532], ["B", 0.9715, 0.1919, 0.7582], ["O", 0.3249, 0.2832, 0.91], ["B", 0.6503, 0.3021, 0.8083], ["O", 0.9838, 0.9792, 0.623], ["B", 0.351, 0.9683, 0.734], ["B", 0.204, 0.8491, 0.8958], ["Mg", 0.3346, 0.3106, 0.6442], ["B", 0.6939, 0.664, 0.9126], ["O", 0.4737, 0.0053, 0.6224], ["Mg", 0.7808, 0.1663, 0.8009], ["O", 0.8227, 0.124, 0.7608], ["O", 0.2543, 0.8535, 0.8193], ["Mg", 0.8318, 0.99, 0.9456], ["O", 0.9786, 0.3053, 0.8166], ["Mg", 0.1624, 0.1809, 0.9373], ["Mg", 0.5373, 0.6611, 0.8465], ["O", 0.9714, 0.1318, 0.9145], ["Mg", 0.4889, 0.6675, 0.6426], ["Mg", 0.0017, 0.3399, 0.9483], ["Mg", 0.1158, 0.9856, 0.7571], ["B", 0.0735, 0.0871, 0.6781], ["B", 0.4407, 0.1002, 0.9505], ["O", 0.4714, 0.4579, 0.8518], ["Mg", 0.2577, 0.7432, 0.9404], ["B", 0.5734, 0.8547, 0.8012], ["O", 0.4851, 0.0132, 0.7233], ["O", 0.0523, 0.311, 0.7432], ["Mg", 0.0266, 0.4376, 0.72], ["O", 0.6509, 0.9098, 0.7011], ["O", 0.7565, 0.1062, 0.8969], ["O", 0.0546, 0.9482, 0.6817], ["O", 0.162, 0.3241, 0.964], ["Mg", 0.5089, 0.375, 0.9362], ["B", 0.8979, 0.2023, 0.9044], ["Mg", 0.4959, 0.6755, 0.9478], ["B", 0.9359, 0.5852, 0.6442], ["O", 0.5488, 0.6367, 0.9082], ["O", 0.1722, 0.3291, 0.6253], ["B", 0.1452, 0.1578, 0.7952]]}, "definitions": "The barrier for holes is the channel's valence edge less the insulator's, and that for electrons is the insulator's conduction edge less the channel's. By our own rule, the glass's valence edge passes over one filled level for every 20 anions, which in oxides usually puts it 0.2 to 0.7 eV under the highest, and with nitrogen can put it further. Its conduction edge passes over up to as many empty levels that are spread over fewer than ten atoms.", "run_times": ["r²SCAN and HSE06 on the channel's crystal (8 atoms): 8 s on 16 vCPUs (Intel Xeon).", "melt, quench and vibrations of the glass with PET-MAD, 6 runs (132 atoms): 3,853 to 4,611 s each on 4 vCPUs (AMD EPYC).", "r²SCAN relaxation of the glass in the DFT code, 6 runs (132 atoms): 146 to 517 s each on 16 vCPUs (AMD EPYC, Intel Xeon).", "levels of the glass in the DFT code, once with HSE06 and twice with dielectric-dependent PBE0, 6 runs (132 atoms): 343 to 592 s each on 16 vCPUs (Intel Xeon).", "melt and quench of the insulator on the channel with PET-MAD, 10 runs (301 atoms): 1,231 to 1,827 s each on 16 vCPUs (AMD EPYC).", "r²SCAN relaxation of the stack in the DFT code, 10 runs (397 atoms): 206 to 547 s each on 16 vCPUs (Intel Xeon)."]}